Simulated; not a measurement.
{"formula": "V6FeGa", "space_group": "Amm2", "property": "magnetic ground state among collinear orders", "method": {"name": "r²SCAN", "program": "dft", "known_error": "On metals of V to Ni other than oxides and halides in our tests, it told rightly whether a magnet has a net moment or is an antiferromagnet in 82 of 96, made strong magnets' net moments 14% too large on average, and gave moments to 13 of 22 that have no magnetic order. Its competing phases and elements may have used any of our builds. Put on one zero, their energies agreed within 0.13 meV per atom in nine of ten, but about one magnetic run in fifty ended in another state."}, "notes": ["The moments are spins alone, and a site's is that within a sphere whose radius is about 0.4 of its atom's shortest bond.", "A label such as V1 counts that element's sites, in the structure's order.", "The polarisation is averaged over about 0.1 eV.", "Moments that are too large can reverse the polarisation's sign, as they do in iron.", "r²SCAN puts the magnetic metals Cr, Fe and Co too low in energy beside many of their compounds, so one that has been made can seem unstable, most of all where that element is among its competing phases.", "In our tests r²SCAN made most magnetic metals' net moments too large, a few by over half. A weak moment can be several times too large, and even a large one may not be real."], "caution": "Some of these results are doubtful; see the notes after them.", "structure": {"cell": {"a": 4.211, "b": 5.877, "c": 8.479}, "sites": [["V", "2a", 0, 0, 0], ["V", "2b", 0.5, 0, 0.2567], ["V", "4d", 0, 0.2381, 0.2531], ["V", "4e", 0.5, 0.2471, 0.5096], ["Fe", "2a", 0, 0, 0.5098], ["Ga", "2b", 0.5, 0, 0.7643]], "relaxed_in": "r²SCAN", "starting_structure": "a calculated one from the Alexandria database"}, "values": {"magnetic_order": "ferrimagnetic", "kind_of_order_is_decided_in_this_method": true, "net_moment_μB_per_formula_unit": 0.1, "magnetisation_T": 0.011, "site_moments_μB": {"V1": 0.58, "V2": 0.44, "V3": -0.56, "V4": -0.71, "Fe": 2.06}, "spin_polarisation_at_fermi_level_percent": 16, "list_of_orders": [{"order": "parallel spins on Fe with V3 and V4 opposed", "energy_meV_per_magnetic_atom": 0}, {"order": "spins opposed in all of the Fe–Fe pairs at 5.16 Å (no moment on V)", "energy_meV_per_magnetic_atom": 6.5}, {"order": "spins opposed in all of the Fe–V3 pairs at 2.58 Å, all of the V3–V3 pairs at 4.21 Å and none of the Fe–Fe pairs at 5.16 Å (0.7 μB on V)", "energy_meV_per_magnetic_atom": 7.0}]}, "ground_state": {"method": "r²SCAN", "program": "dft", "energy_above_hull_meV_per_atom": 71}, "notes_on_the_results": {"notes": ["By their coarse meshes of k-points, the list's energies can be several meV off.", "Another structure of this formula, one from OQMD in space group Pm-3, lies 51 meV per atom below the crystal.", "Spins are opposed in all of the Fe–V4 pairs at 2.56 Å and in all of the V1–V3 pairs at 2.56 Å.", "This is the lowest state found from 62 collinear starts. The list's distances and energies, per magnetic atom, are from rougher runs with fewer k-points, on the structure relaxed from parallel spins. With the two compared states relaxed and with the full k-points, the best other state whose large spins aren't parallel lies 5.7 meV per magnetic atom higher. The list leaves out further states, from +12.9 up. The atoms that count as magnetic here are 5/6 of the V and all of the Fe."]}}